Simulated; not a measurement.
{"formula": "CaY2HfO6", "space_group": "R3", "property": "large polarons", "method": {"name": "r²SCAN, by Fröhlich's model and Feynman's solution of it, from the band masses, the Born charges and the vibrations at Γ", "program": "dft", "known_error": "In our tests on six simple semiconductors and halides, the electrons' coupling lay within 20% of the value that follows from measurements in five (listed by Devreese, arXiv:cond-mat/0004497) and was half of it in CuCl (whose measured phonon we took from memory), and holes, edges of d or f bands and compounds of Pb, Bi or Po weren't tested."}, "notes": ["Spin–orbit coupling is left out. Where an edge is made of the levels of Hf, other than s levels, it can change that carrier's mass severalfold, and the other values change with the mass.", "Masses are in electron masses, at the polar phonons' energy from each band edge, and α is the Fröhlich coupling. The model leaves out short-range forces, which can trap a carrier whatever its α.", "Here k is in the reciprocal vectors of the cell that is given.", "The remaining notes are on the crystal's structure and ground state.", "The gap in r²SCAN is typically 20 to 30% too narrow, by our tests."], "values": {"electron_frohlich_coupling": 2.0, "electron_polaron_binding_meV": 155, "electron_polaron_mass_m_e": 0.92, "hole_frohlich_coupling": null, "hole_polaron_binding_meV": null, "hole_polaron_mass_m_e": null, "mean_longitudinal_polar_phonon_meV": 75}, "structure": {"cell": {"a": 5.692, "c": 14.922}, "sites": [["Ca", "3a", 0, 0, 0], ["Y", "3a", 0, 0, 0.2186], ["Y", "3a", 0, 0, 0.7212], ["Hf", "3a", 0, 0, 0.5093], ["O", "9b", 0.0073, 0.3699, 0.7803], ["O", "9b", 0.0584, 0.6732, 0.2733]], "relaxed_in": "r²SCAN", "starting_structure": "a calculated one from the Alexandria database"}, "ground_state": {"method": "r²SCAN", "program": "dft", "energy_above_hull_meV_per_atom": 49, "magnetic_order": "none"}, "notes_on_the_results": {"notes": ["ε∞ is 3.81 and ε₀ is 14.4, and 1/ε∞ − 1/ε₀, as a mean over directions, is 0.193. The longitudinal polar modes that screen most lie at about 77 meV.", "Electrons, at Γ: the conductivity mass is 0.62, and α uses ⟨√m⟩² = 0.59. Summed over the polar modes, α is 2.00, and with a mean phonon of 75 meV the length √(ħ/2mω) is 9.3 Å. The polaron is bound by 155 meV, and its mass is 0.92.", "Holes, at the zone-boundary point k = (0.5, 0, 0.5): the conductivity mass is 7.9, and α uses ⟨√m⟩² = 5.5. Summed over the polar modes, α is 6.10, and with a mean phonon of 75 meV the length √(ħ/2mω) is 3.0 Å. The polaron is bound by 514 meV, and its mass is 79. With the band's anisotropy, the coupling adds to the polaron's mass, to first order, as α = 7.39 would in a round band. By direction and band, the masses run from about 2.2 to 18 or more, so one mass stands for them only roughly. The polaron's binding and mass are unsure, since so strongly coupled a carrier may well trap itself and hop, which a large polaron's model doesn't describe. Many carriers would lie further from the edge than the band was followed, so the conductivity mass and the polaron's mass are rough. None of these numbers for the holes counts as a value, since in some directions their band turns back short of the energy at which its mass is fitted, so that the fitted masses jump from one direction to the next, and since in r²SCAN another valley at a point near k = (0.53, −0.51, 0.47), or a flat stretch of the band, lies within 0.05 eV of their edge, and the model leaves that out.", "Each band within 0.12 eV of an edge is calculated out to 0.4 Å⁻¹ from it, and interpolated smoothly between the calculated directions. The conductivity mass is from the carriers' mean squared speed in those bands, by Boltzmann's weights. Their kT is set to two fifths of the phonons' energy, so that a parabolic band's current would be carried at that energy.", "For the coupling and the range of masses, a band is taken as a parabola in each direction, which understates α and the polaron's mass where it flattens further out. Where it doesn't reach the phonons' energy, the parabola is fitted where it comes nearest to that, and is rough. In the coupling, a split-off band counts by its Boltzmann factor at 300 K, or is left out if it's over 0.04 eV away and flat in some direction. A polaron's mass is the conductivity mass times the factor that Feynman's whole solution gives for the ellipsoid that best fits its band."]}, "run_times": {"this_property": ["r²SCAN DFPT Γ-point phonons, permittivity and Born charges with their ground state (10 atoms, 4×4×4 k-mesh, further k-points of its own for the field's response): 23 s on 16 vCPUs (Intel Xeon).", "r²SCAN single point with band energies, 4 runs (10 atoms, 4×4×4 k-mesh): from 13 s (bands at 22 k-points) to 27 s (bands at 77 k-points) on 4 vCPUs (Intel Xeon), summing to 79 s.", "r²SCAN single point with band energies (10 atoms, 4×4×4 k-mesh, bands at 189 k-points): 11 s on 16 vCPUs (Intel Xeon).", "Together these used 14 vCPU-minutes."]}}